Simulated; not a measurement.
{"formula": "C22H28I2N4Ni", "space_group": "P-1", "property": "Bader charges", "method": {"name": "r²SCAN+rVV10, with Bader's analysis of the density", "program": "our DFT code", "known_error": "In our tests on over 100 crystals, our DFT code's and VASP's mean charges of an element differed by 0.01 e in the median, and by about 0.3 e at most, in perchlorates, where our DFT code's match a calculation with all the electrons."}, "notes": ["Sites are numbered by element in the order of the structure's list, and are given only where an element's atoms differ by 0.05 e or more.", "A Bader charge is not an oxidation state: in a salt it's usually smaller, and in an alloy it also counts how the atoms share the space.", "Our own script averages the atoms' charges, and gives any maximum of the density on a bond between two like atoms of a non-metal or metalloid to those atoms.", "The values leave out spin–orbit coupling.", "The remaining notes are on the crystal's structure and ground state.", "In a crystal of molecules, the gap in r²SCAN+rVV10 was typically 35 to 45% narrower than by G₀W₀ in our tests."], "structure": {"cell": {"a": 8.06, "b": 8.732, "c": 9.794, "alpha": 111.12, "beta": 110.77, "gamma": 96.21}, "sites": [["N", "2i", 0.0428, 0.1741, 0.3282], ["N", "2i", 0.2107, 0.8161, 0.8432], ["H", "2i", 0.1189, 0.3042, 0.6663], ["H", "2i", 0.1045, 0.5682, 0.2415], ["H", "2i", 0.1957, 0.0313, 0.4289], ["H", "2i", 0.1953, 0.6303, 0.006], ["H", "2i", 0.2692, 0.0996, 0.3038], ["H", "2i", 0.3135, 0.2492, 0.5009], ["H", "2i", 0.3423, 0.9429, 0.0903], ["H", "2i", 0.3664, 0.5773, 0.9387], ["H", "2i", 0.3874, 0.5502, 0.432], ["H", "2i", 0.3891, 0.2207, 0.7785], ["H", "2i", 0.4653, 0.6644, 0.7274], ["H", "2i", 0.4875, 0.8719, 0.9955], ["H", "2i", 0.4707, 0.6064, 0.2192], ["H", "2i", 0.4318, 0.8102, 0.285], ["Ni", "1a", 0, 0, 0], ["C", "2i", 0.0059, 0.6878, 0.4187], ["C", "2i", 0.0489, 0.7483, 0.5823], ["C", "2i", 0.0565, 0.8703, 0.8311], ["C", "2i", 0.1322, 0.6173, 0.3682], ["C", "2i", 0.2121, 0.7407, 0.6924], ["C", "2i", 0.2155, 0.136, 0.395], ["C", "2i", 0.2942, 0.6078, 0.4778], ["C", "2i", 0.3382, 0.6698, 0.6424], ["C", "2i", 0.3368, 0.6778, 0.0255], ["C", "2i", 0.353, 0.8362, 0.9949], ["C", "2i", 0.4706, 0.7208, 0.1978], ["I", "2i", 0.1597, 0.2591, -0.0006]], "relaxed_in": "r²SCAN+rVV10", "starting_structure": "a measured one from the Crystallography Open Database"}, "values": {"mean_charges_e": {"N": -1.35, "H": 0.04, "Ni": 0.52, "C": 0.21, "I": -0.4}, "charges_of_unlike_sites_e": {"H1": 0.07, "H2": 0.07, "H3": 0.06, "H4": 0.03, "H5": 0.06, "H6": 0.05, "H7": 0.03, "H8": 0.0, "H9": 0.04, "H10": 0.01, "H11": 0.07, "H12": 0.05, "H13": 0.01, "H14": 0.0, "C1": -0.01, "C2": 0.39, "C3": 0.9, "C4": -0.02, "C5": 0.38, "C6": 0.35, "C7": -0.03, "C8": -0.02, "C9": 0.03, "C10": 0.36, "C11": -0.02}, "mean_basin_volumes_Å3": {"N": 11.4, "H": 6.8, "Ni": 13.4, "C": 9.9, "I": 46.3}}, "ground_state": {"method": "r²SCAN+rVV10", "program": "our DFT code", "energy_above_hull_meV_per_atom": 143, "magnetic_order": "none"}, "notes_on_the_results": {"notes": ["The basins leave out 3% of the cell, where the density is under 0.001 electrons per bohr³.", "The remaining notes are on the crystal's structure and ground state.", "Its volume ends 6% smaller than in the measured structure from which it began. The calculation leaves out thermal and zero-point expansion."]}, "run_times": {"this_property": ["Our DFT code, r²SCAN+rVV10 single point with Bader charges (57 atoms, 80 k-points): 45 s on 16 vCPUs (AMD EPYC)."]}}